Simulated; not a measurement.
{"step": "Ir(cod)(Cp)* → Ir(cod)* + (Cp)*", "abbreviations": {"cod": "1,5-cyclooctadiene, C8H12", "Cp": "cyclopentadienyl, C5H5"}, "face": "Ir(211)", "about": "Part of a network of reactions for the thermal atomic layer deposition of Ir on itself. The slab was cut from the crystal at rev-vdW-DF2's lattice (a = 3.859 Å), and is 8.5 Å thick, with its lowest 50% of atoms held. It has (111) terraces three atoms wide, between (100) steps. In rev-vdW-DF2's tests of this slab with Cl, CO and an adatom, a finer k-mesh than the energies' moved an energy of adsorption by up to 0.008 eV (0.4%), a wider cell (where the site was the same) by 0.009 eV (0.5%), and more held layers by 0.02 eV (1.2%), where the percentages are of those energies' mean size.", "method": "Plane-wave PAW DFT in our DFT code. rev-vdW-DF2 made the structures and vibrations, from starts that learned potentials proposed, and r²SCAN+rVV10, optB88-vdW and RPBE are single points on those structures. optB88-vdW is close kin to rev-vdW-DF2, so their agreement shows little, and RPBE has no dispersion, so it binds large fragments too weakly. A star marks what is adsorbed. Each fragment is alone in its cell on a clean face, where a film that grows is crowded and rough. Energies are electronic, with no zero-point energy unless they say so. The slab is Ir120, with its lowest 60 atoms held, in a cell of 1.82 nm² by 27.5 Å, with a dipole correction. Its k-mesh is 2×2 shifted for structures and 2×2 shifted for energies, which are extrapolated from a Gaussian smearing of 0.2 eV. Each energy had a search for lower electronic states. rev-vdW-DF2's also tested for a magnet, and the other methods have spin only where it found one. Wavenumbers are with the slab held still, so by the reduced mass the stretch of a bond to one of its atoms is too low, by up to about half where that atom is much the lighter. Reactants and products are each at their lowest found, and apart, from runs that aren't among those timed here. For a metal complex that any cycle doses, a whole silane, H2, O2, O3 and N2O, that is only among the forms in which it lands from the gas. Free molecules and solids were relaxed in rev-vdW-DF2 too, in cells and meshes of their own, and each method has one cutoff for them and the slab. Atoms count as bonded within 1.22 times the sum of their covalent radii plus 0.1 Å, and hollows of different stacking aren't told apart.", "search": "The learned potential PET-MAD began 96 scans, and refined the lowest, which it also tried at 72 other places. Another learned potential climbed from 32 copies of the lowest tops. A second search began from a low pose of Ir(cod)(Cp)* that DFT had relaxed. DFT tried 2 of the lowest paths, and a lower one may exist. Moves between sites and conformers are taken to be faster than the step. One calculator jumped between all these structures, which is the likely cause of any warning on its trajectory's energy. This is a second and harder search, whose top is given in place of the first one's.", "known_errors": ["Against 15 barriers of small molecules on Ru, Rh, Ir and NiAl, derived from measurements (three are those of functionals that match molecular beams, one of them RPBE), the mean absolute error was 0.41 eV (46% of the mean size) in rev-vdW-DF2, 0.50 (55%) in r²SCAN+rVV10, 0.35 (39%) in optB88-vdW and 0.16 (18%) in RPBE. On average rev-vdW-DF2 put the 7 from the gas 0.56 eV (77%) too low, the 5 splittings on the surface 0.29 eV (31%) too low and the 3 recombinations 0.28 eV (22%) too high. In rev-vdW-DF2, 29 differences between them of over 0.2 eV (0.87 on average) were 58% off, and 86% had the right sign. So rev-vdW-DF2 missed our pass mark (0.2 eV and 25%, with differences under 50% off and 85% right in sign). RPBE met it. Trends between faces are barely tested. No measured case had a halogen, a precursor or a large ligand, or was on Mo or a silicide.", "In all 26 whole reactions that were checked against tabulated enthalpies (of metal halides, carbonyls and RuO₄), all four methods put the way from the gaseous precursor to the film too far uphill, by a mean 1.6 to 1.9 eV a molecule (47% to 57% of the mean size). Their spread doesn't show this error, and how it's shared among the steps is unknown.", "A random 162 steps were searched again on PET-MAD alone, about three times as hard and from another seed. In rev-vdW-DF2 its top was over 0.1 eV lower (about 14% of a typical barrier) in 24, and that much higher in 11. Only 10 of the lower ones were converged saddles that lead to the products, and those were at most 0.5 eV lower.", "As a test of the program alone, VASP made r²SCAN+rVV10 single points on the same structures for 1099 steps of smaller fragments without spin. Its barriers differed from our DFT code's by a mean 0.004 eV (0.6% of their mean size), and by at most 0.03."], "outcome": "In DFT a rough band between a minimum of the reactants and one of the products showed no saddle above both, so the top is the highest minimum on it.", "top_above_the_reactants_eV": {"rev-vdW-DF2": 0.13, "r²SCAN+rVV10": 0.16, "optB88-vdW": 0.12, "RPBE": -0.13, "range": "0.29 eV, 215% of their mean size (0.04 eV without RPBE)"}, "top_above_the_free_molecule_eV": {"rev-vdW-DF2": -4.11, "r²SCAN+rVV10": -4.78, "optB88-vdW": -3.93, "RPBE": -0.99, "range": "3.79 eV, 110% of their mean size (0.85 eV without RPBE)", "signs": "agree"}, "reaction_energy_eV": {"rev-vdW-DF2": -1.65, "r²SCAN+rVV10": -1.72, "optB88-vdW": -1.71, "RPBE": -2.41, "range": "0.76 eV, 41% of their mean size (0.07 eV without RPBE)", "signs": "agree"}, "rates": {"about": "By transition-state theory, at kT/h over the highest in free energy of the top and the two sides, with no tunnelling, diffusion or count of equivalent paths. Where two fragments meet, a constant is per site, and is to be multiplied by both coverages. The adsorbate's atoms vibrate harmonically on a rigid slab, with imaginary modes and those under 50 cm⁻¹ raised to that, which understates the entropy of what is loosely bound.", "°C": [200, 300, 400], "forward": {"rev-vdW-DF2_zero_point_change_to_the_top_eV": -0.06, "rev-vdW-DF2_prefactor_over_the_top_at_300_°C_per_s": "5.8e+13", "log10_rate_constant_per_s": {"rev-vdW-DF2": [12.9, 13.1, 13.1], "r²SCAN+rVV10": [12.6, 12.9, 13.1], "optB88-vdW": [13.0, 13.1, 13.1], "RPBE": [13.0, 13.1, 13.1], "range": [0.4, 0.2, 0.0], "range_without_RPBE": [0.4, 0.2, 0.0]}}, "backward": {"rev-vdW-DF2_zero_point_change_to_the_top_eV": -0.09, "rev-vdW-DF2_prefactor_over_the_top_at_300_°C_per_s": "2.1e+12", "log10_rate_constant_per_s": {"rev-vdW-DF2": [-5.7, -2.5, -0.4], "r²SCAN+rVV10": [-6.7, -3.3, -0.9], "optB88-vdW": [-6.2, -3.0, -0.8], "RPBE": [-13.6, -9.2, -6.1], "range": [7.9, 6.7, 5.7], "range_without_RPBE": [1.0, 0.8, 0.5]}}, "from_the_gas": {"about": "Of an ideal gas that is trapped at every collision, and then either leaves or takes this step, on 15 sites a nm².", "collisions_per_site_and_s_at_10_Pa": [4200.0, 3800.0, 3500.0], "log10_chance_per_collision": {"rev-vdW-DF2": [0.0, 0.0, 0.0], "r²SCAN+rVV10": [0.0, 0.0, 0.0], "optB88-vdW": [0.0, 0.0, 0.0], "RPBE": [0.0, -0.1, -0.5], "range": [0.0, 0.1, 0.5], "range_without_RPBE": [0.0, 0.0, 0.0]}}}, "in_rev-vdW-DF2": {"apart": {"Ir(cod)(Cp)*": "Ir to 5 Ir; C to 1 Ir (×5)", "Ir(cod)*": "Ir to 5 Ir", "(Cp)*": "C to 1 Ir (×5)"}, "along_the_path": {"before": {"eV_against_the_top_on_the_structures_mesh": 0.0, "parting_Ir1–C26_Å": 2.49, "bonded": "Ir to 5 Ir; H to 1 Ir; C to 1 Ir (×5)"}, "top": {"eV_against_the_top_on_the_structures_mesh": 0.0, "parting_Ir1–C26_Å": 2.49, "bonded": "Ir to 5 Ir; H to 1 Ir; C to 1 Ir (×5)"}, "after": {"eV_against_the_top_on_the_structures_mesh": -1.13, "parting_Ir1–C26_Å": 3.4, "bonded": "Ir to 5 Ir; C to 1 Ir (×7); H to 1 Ir"}}, "at_the_top": {"bonds_to_the_slab_Å": {"Ir1–Ir(s)": [2.67, 2.72, 2.74, 2.76, 2.82], "H13–Ir(s)": [1.95], "C14–Ir(s)": [2.12], "C22–Ir(s)": [2.14], "C24–Ir(s)": [2.13], "C28–Ir(s)": [2.18], "C30–Ir(s)": [2.24]}, "own_bonds_Å": {"Ir1–C2": 2.27, "Ir1–C4": 2.21, "C2–C4": 1.41, "C4–C6": 1.52, "C6–C9": 1.54, "Ir1–C12": 2.17, "C9–C12": 1.53, "C12–H13": 1.17, "C12–C14": 1.51, "C14–C16": 1.52, "C2–C19": 1.5, "C16–C19": 1.53, "C22–C24": 1.53, "Ir1–C26": 2.49, "C24–C26": 1.5, "C26–C28": 1.51, "C22–C30": 1.48, "C28–C30": 1.45}, "bader_charge_e": -0.18, "bader_charges_e": {"Ir1": 0.25, "C2": -0.08, "C4": -0.08, "C6": 0.04, "C9": 0.05, "C12": -0.13, "C14": -0.09, "C16": 0.05, "C19": 0.03, "C22": -0.1, "C24": -0.1, "C26": -0.09, "C28": -0.09, "C30": -0.11}, "work_function_eV": {"clean": 5.53, "with_it": 4.43}, "d_band_centre_of_the_bonded_atoms_when_clean_eV": -2.08, "largest_move_of_a_slab_atom_Å": 0.17, "wavenumbers_cm-1": "56 67 89 102 114 136 143 161 202 220 231 244 272 304 324 332 360 369 408 431 463 515 538 578 584 635 678 687 717 758 782 790 797 797 825 836 849 862 875 902 920 920 945 949 963 974 978 993 1020 1023 1038 1049 1076 1099 1144 1156 1159 1178 1189 1204 1215 1216 1254 1259 1288 1293 1300 1302 1309 1331 1343 1353 1424 1427 1452 1459 2201 2552 2896 2908 2911 2915 2924 2943 2961 2964 2975 2982 2991 3028 3066 3094 3096", "structure_Å": "Ir1 0.00 0.00 0.96; C2 -0.13 1.95 2.12; H3 0.50 2.64 1.53; C4 0.57 0.97 2.85; H5 1.66 1.09 2.84; C6 0.00 0.26 4.07; H7 0.82 -0.16 4.67; H8 -0.50 1.00 4.72; C9 -0.98 -0.87 3.68; H10 -1.77 -0.99 4.43; H11 -0.44 -1.83 3.64; C12 -1.60 -0.62 2.29; H13 -2.08 -1.65 2.01; C14 -2.70 0.41 2.15; H15 -3.69 -0.05 2.30; C16 -2.56 1.66 2.99; H17 -2.44 1.38 4.05; H18 -3.51 2.23 2.94; C19 -1.42 2.58 2.55; H20 -1.18 3.31 3.34; H21 -1.79 3.22 1.69; C22 3.82 -2.80 1.79; H23 4.00 -3.63 2.48; C24 2.37 -2.53 1.38; H25 1.65 -3.33 1.57; C26 2.00 -1.17 1.88; H27 1.50 -1.23 2.85; C28 3.34 -0.47 1.98; H29 3.45 0.48 2.51; C30 4.39 -1.47 2.08; H31 5.30 -1.34 2.66; Ir(s) 0.28 -1.33 -1.35; Ir(s) -0.30 1.36 -1.38; Ir(s) 2.12 0.51 -0.70; Ir(s) -2.54 0.85 0.08; Ir(s) -1.88 -1.83 0.08; Ir(s) 5.04 -3.17 0.07; Ir(s) 2.67 -2.28 -0.71; Ir(s) 4.46 -0.42 0.11"}}, "notes": ["Whatever has over nine atoms other than H is in a wider cell than the rest. Each energy is taken against its own cell's clean slab.", "Another path has a saddle in rev-vdW-DF2, at +0.19 eV from this top.", "In RPBE the top lies below the reactants or the products, so the barrier is only the rise to the higher of those."], "doubts": ["Some of these results are doubtful; see the notes after them."], "notes_on_the_results": {"doubts": ["Ir(cod)(Cp)* has a ring that lies on the slab, and holds its Ir by only one carbon, so it's well on the way to splitting."]}, "run_times": ["a search for a fragment's poses with the learned potential PET-MAD (151 atoms): 9,591 s on 16 vCPUs (Intel Xeon Platinum 8488C).", "a search for a step's saddles with the learned potential PET-MAD, 2 runs (151 atoms): 3,550 to 4,370 s each on 16 vCPUs (AMD EPYC, AMD EPYC 9755).", "rev-vdW-DF2 search for a saddle and its ends in our DFT code, with the learned potential PET-MAD choosing the steps, 2 runs (151 atoms): 5,049 to 8,165 s each on 16 vCPUs (AMD EPYC, Intel Xeon).", "rev-vdW-DF2 relaxation of a slab in our DFT code (120 atoms): 117 s on 16 vCPUs (AMD EPYC).", "rev-vdW-DF2 single point on a slab in our DFT code, with a search for lower electronic states, 3 runs (120 to 151 atoms): 104 to 699 s each on 16 vCPUs (AMD EPYC, Intel Xeon).", "r²SCAN+rVV10 single point on a slab in our DFT code, with a search for lower electronic states, 2 runs (120 to 151 atoms): 311 to 336 s each on 16 vCPUs (AMD EPYC).", "optB88-vdW single point on a slab in our DFT code, with a search for lower electronic states, 2 runs (120 to 151 atoms): 120 to 128 s each on 16 vCPUs (AMD EPYC, Intel Xeon).", "RPBE single point on a slab in our DFT code, with a search for lower electronic states, 2 runs (120 to 151 atoms): 76 to 113 s each on 16 vCPUs (AMD EPYC, Intel Xeon).", "searches for saddles and their ends with a learned potential, and not DFT (151 atoms): 37 s on one shared H100.", "rev-vdW-DF2 force constants of an adsorbate by finite differences in our DFT code, 6 runs (151 atoms): 1,379 to 2,521 s each on 16 vCPUs (AMD EPYC, Intel Xeon)."]}